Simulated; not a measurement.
{"material": "amorphous Ge₃₇Te₃₀S₁₉Se₁₄", "nominal_atomic_percent": {"Ge": 37.0, "S": 19.0, "Se": 14.0, "Te": 30.0}, "how_its_cells_were_made": "A learned potential (a NEP) cooled 6 melts of about 100 atoms (starting temperature 1200 K) at 0.7 K/ps, under 0.3 GPa, and another, PET-MAD, annealed them. VASP, in r²SCAN+rVV10 without spin, then relaxed each glass's atoms and volume at 0 K. The melts were cooled under a load, which was chosen to bring six trial glasses near their measured densities. So fast a quench leaves more disorder than a real glass has, and the composition may really crystallise or unmix.", "cell": "Number 3 of 6. One cell's values scatter about the glass's.", "atoms_in_the_cell": {"Ge": 37, "S": 19, "Se": 14, "Te": 30}, "structure": {"method": "A learned potential's quench, last relaxed in r²SCAN+rVV10 by our DFT code.", "cubic_cell_side_angstrom": 14.595, "positions_angstrom": {"Ge": [[12.22, 11.03, 3.02], [7.28, 1.25, 12.4], [6.42, 9.13, 9.75], [10.37, 2.0, 9.16], [3.4, 1.25, 9.13], [3.26, 8.48, 10.22], [9.35, 3.42, 12.34], [12.45, 2.49, 3.98], [2.63, 0.45, 12.31], [3.12, 9.64, 1.83], [4.07, 3.34, 6.28], [8.11, 7.29, 12.34], [3.4, 10.19, 4.26], [4.03, 13.19, 6.01], [11.34, 6.59, 12.83], [3.97, 3.25, 14.11], [6.81, 1.82, 7.92], [12.07, 14.06, 1.68], [5.71, 11.05, 6.88], [0.23, 6.77, 11.37], [3.88, 4.76, 2.46], [10.44, 14.11, 12.96], [11.97, 6.01, 10.13], [1.85, 7.24, 4.04], [9.58, 4.32, 6.25], [4.51, 12.86, 0.46], [3.23, 1.55, 1.2], [10.68, 11.83, 6.19], [6.04, 4.97, 11.53], [11.07, 8.05, 4.61], [6.08, 3.74, 4.85], [6.09, 10.95, 0.76], [11.87, 3.08, 0.85], [11.66, 1.18, 7.22], [9.12, 8.74, 14.13], [8.7, 10.06, 2.83], [12.2, 13.26, 9.46]], "S": [[3.73, 11.72, 7.69], [8.42, 3.07, 8.94], [13.35, 0.25, 8.35], [6.92, 11.42, 2.77], [8.44, 8.68, 10.59], [3.53, 5.3, 0.32], [7.33, 10.61, 8.3], [6.24, 12.97, 5.82], [8.47, 5.3, 11.17], [5.88, 3.72, 2.63], [8.51, 8.18, 1.62], [13.46, 12.07, 1.53], [5.98, 6.96, 12.76], [2.99, 12.4, 4.2], [12.73, 11.5, 5.11], [4.99, 8.99, 0.79], [10.16, 11.65, 2.35], [12.55, 2.98, 6.2], [5.26, 3.41, 8.21]], "Se": [[5.4, 9.36, 5.27], [4.76, 10.12, 11.13], [14.28, 5.75, 9.27], [4.94, 0.07, 1.99], [1.44, 7.92, 1.76], [11.46, 8.79, 13.96], [10.25, 14.35, 6.08], [11.8, 11.26, 8.39], [9.02, 9.2, 5.03], [4.15, 6.56, 3.97], [12.4, 8.66, 2.78], [1.65, 9.1, 5.47], [2.56, 6.86, 11.85], [11.29, 11.91, 12.75]], "Te": [[2.04, 3.01, 3.05], [2.9, 3.01, 11.74], [10.29, 6.47, 7.95], [12.41, 1.02, 13.74], [2.33, 4.88, 7.42], [14.04, 9.24, 11.3], [12.92, 4.98, 3.05], [13.5, 12.79, 11.66], [10.21, 2.04, 2.77], [7.36, 5.85, 5.66], [9.99, 4.78, 14.55], [1.12, 9.58, 9.16], [1.27, 0.4, 14.55], [1.84, 13.75, 10.27], [7.87, 10.93, 13.46], [10.25, 5.61, 3.88], [12.38, 7.87, 6.81], [5.79, 14.49, 9.26], [2.8, 0.89, 6.37], [2.15, 11.79, 0.7], [8.43, 14.58, 14.48], [13.99, 0.56, 3.26], [0.53, 5.29, 5.28], [11.74, 3.36, 10.93], [4.98, 7.26, 8.66], [7.42, 1.6, 5.38], [9.79, 14.26, 10.27], [5.01, 13.92, 12.69], [13.77, 5.57, 13.41], [6.54, 3.37, 13.89]]}}, "density": {"method": "The volume that VASP's r²SCAN+rVV10 gave after the learned potential's quench.", "known_error": "It was about 4% under the measured density in 32 chalcogenide glasses and films.", "g_per_cm3": 4.4}, "thermal_conductivity": {"method": "Calculated by the harmonic theory of Allen and Feldman, in r²SCAN+rVV10 without spin, by our plane-wave PAW DFT code. That relaxed the cell's atoms again at its volume, to 0.003 eV/Å, and found its force constants by perturbation theory, at 300 eV and Γ. They were interpolated to 4×4×4 wavevectors, with the long-ranged forces of the Born charges. A mode's diffusivity sums its couplings to the others by the heat flux, and we gave that sum's delta function a Gaussian's standard deviation of 0.43 meV, which is four spacings of the lower half of the modes. The modes have Bose–Einstein statistics, and the structure is frozen at every temperature. Anharmonicity, the long free paths of sound waves, any electrons' heat and a film's interfaces are left out.", "known_error": "It usually reads low, and it failed its check on changes. For about 35 chalcogenide glasses and films at room temperature, it gave a median of about 0.75 of the measured value, and 0.6 to 1.15 for eight in ten. Most bulk selenides read about 0.7, as did Ge₂Sb₂Te₅, the best-measured film, while one laboratory's films and two Te-rich glasses mostly read high. It followed the changes among bulk Ge–Ga–Se glasses, but among like tellurides it did worse than assuming none. Other temperatures are unchecked, and many such glasses soften or crystallise below 600 K.", "at_300_k_w_per_m_k": 0.136, "along_x_y_and_z_at_300_k_w_per_m_k": [0.115, 0.148, 0.144], "by_temperature_w_per_m_k": {"100 K": 0.123, "150 K": 0.13, "200 K": 0.133, "250 K": 0.135, "300 K": 0.136, "400 K": 0.137, "500 K": 0.137, "600 K": 0.137}}, "dielectric_response": {"method": "Perturbation theory in r²SCAN+rVV10 by our DFT code, on one shifted k-point, with the ions' part from the harmonic modes at Γ. One soft mode can dominate that part in a cell.", "known_error": "These weren't checked against measurements, and defect levels in a quenched cell's gap can inflate them. In 99 chalcogenide cells the electronic constant was a median 6% above that of a method in VASP, and the static one 9%. In this cell, the program warned that the k-points may be too few for this response.", "electronic_dielectric_constant": 9.63, "static_dielectric_constant": 17.7, "mean_born_charges_e": {"Ge": 2.19, "S": -1.86, "Se": -1.6, "Te": -0.77}}, "run_times": ["r²SCAN+rVV10 relaxation, perturbation theory with a field and Allen–Feldman sums in our DFT code (100 atoms): 931 s on 16 vCPUs (AMD EPYC)."]}